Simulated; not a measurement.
{"series": "Pt adatoms on monolayer WSe₂, under strain", "what_changes": "the biaxial strain", "about": "These values are gathered from the members' own records, and the series may have further members that aren't given here. A pair of members is compared in the methods that have both. The methods disagree on it if two put it in opposite orders, each by more than any stated margin, and it's otherwise too close to tell if one is within that margin. Signs are counted likewise. A percentage is null where the mean size is within the margin. Agreement between methods doesn't show that they're right.", "quantities": [{"quantity": "barrier for hopping, in the easiest direction, in eV", "methods_and_checks": ["Plane-wave PAW in the DFT code. Sites and paths were searched on a learned potential that was corrected to each member's first method, and were converged in every semilocal one, while any hybrid's values are single points. A barrier for hopping is the highest saddle on the lowest route that was found from the adatom's lowest site to a copy of it, less that site's energy. On flat faces, mostly of metals, r²SCAN+rVV10's barriers have a median error of 26% against 87 measurements, which misses our mark of 20%. Only 9 of them weren't on metals."], "members": [{"member": "no strain", "r²SCAN+rVV10": 0.599, "rev-vdW-DF2": 0.499, "PBEsol": 0.628, "HSE06": 0.543}, {"member": "1.5% of biaxial tension", "r²SCAN+rVV10": 0.698, "rev-vdW-DF2": 0.601, "PBEsol": 0.727, "HSE06": 0.646}, {"member": "3% of biaxial tension", "r²SCAN+rVV10": 0.78, "rev-vdW-DF2": 0.688, "PBEsol": 0.809, "HSE06": 0.735}], "agreement": {"margin": 0.02, "all methods": {"on_each_member's_sign": {"agree": 3, "disagree": 0}, "on_each_pair's_order": {"agree": 3, "disagree": 0}}, "rev-vdW-DF2 against r²SCAN+rVV10": {"on_each_member's_sign": {"agree": 3, "disagree": 0}, "on_each_pair's_order": {"agree": 3, "disagree": 0}, "mean_difference": -0.0963, "mean_absolute_difference_as_percent_of_the_mean_size": 13.9, "mean_absolute_difference_in_changes_between_members_as_percent_of_their_mean_size": 4.4}, "PBEsol against r²SCAN+rVV10": {"on_each_member's_sign": {"agree": 3, "disagree": 0}, "on_each_pair's_order": {"agree": 3, "disagree": 0}, "mean_difference": 0.029, "mean_absolute_difference_as_percent_of_the_mean_size": 4.2, "mean_absolute_difference_in_changes_between_members_as_percent_of_their_mean_size": 0.0}, "HSE06 against r²SCAN+rVV10": {"on_each_member's_sign": {"agree": 3, "disagree": 0}, "on_each_pair's_order": {"agree": 3, "disagree": 0}, "mean_difference": -0.051, "mean_absolute_difference_as_percent_of_the_mean_size": 7.4, "mean_absolute_difference_in_changes_between_members_as_percent_of_their_mean_size": 6.1}}}, {"quantity": "adsorption energy, in eV", "methods_and_checks": ["Plane-wave PAW in the DFT code. Sites and paths were searched on a learned potential that was corrected to each member's first method, and were converged in every semilocal one, while any hybrid's values are single points. An adsorption energy is from the clean slab and the free atom, and is negative where the atom binds. Against 26 measured adsorption energies of metal atoms, nearly all on metals, r²SCAN+rVV10's median error is 26% (0.53 eV; always guessing the measured median gives 15%), and it binds too strongly in 21. That misses our mark of 10%."], "members": [{"member": "no strain", "r²SCAN+rVV10": -2.673, "rev-vdW-DF2": -2.673, "PBEsol": -3.176, "HSE06+D3(BJ)": -2.693}, {"member": "1.5% of biaxial tension", "r²SCAN+rVV10": -2.814, "rev-vdW-DF2": -2.811, "PBEsol": -3.314, "HSE06+D3(BJ)": -2.817}, {"member": "3% of biaxial tension", "r²SCAN+rVV10": -2.947, "rev-vdW-DF2": -2.941, "PBEsol": -3.444, "HSE06+D3(BJ)": -2.93}], "agreement": {"margin": 0.02, "all methods": {"on_each_member's_sign": {"agree": 3, "disagree": 0}, "on_each_pair's_order": {"agree": 3, "disagree": 0}}, "rev-vdW-DF2 against r²SCAN+rVV10": {"on_each_member's_sign": {"agree": 3, "disagree": 0}, "on_each_pair's_order": {"agree": 3, "disagree": 0}, "mean_difference": 0.003, "mean_absolute_difference_as_percent_of_the_mean_size": 0.1, "mean_absolute_difference_in_changes_between_members_as_percent_of_their_mean_size": 2.2}, "PBEsol against r²SCAN+rVV10": {"on_each_member's_sign": {"agree": 3, "disagree": 0}, "on_each_pair's_order": {"agree": 3, "disagree": 0}, "mean_difference": -0.5, "mean_absolute_difference_as_percent_of_the_mean_size": 17.8, "mean_absolute_difference_in_changes_between_members_as_percent_of_their_mean_size": 2.2}, "HSE06+D3(BJ) against r²SCAN+rVV10": {"on_each_member's_sign": {"agree": 3, "disagree": 0}, "on_each_pair's_order": {"agree": 3, "disagree": 0}, "mean_difference": -0.002, "mean_absolute_difference_as_percent_of_the_mean_size": 0.5, "mean_absolute_difference_in_changes_between_members_as_percent_of_their_mean_size": 13.5}}}]}